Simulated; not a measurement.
{"material": "amorphous SiO₂/largely crystalline HfO₂ with an oxide layer of 75% Gd and 25% Ge", "family": "dipole layers between amorphous silica and largely crystalline hafnia", "design": {"dopant": "Ge", "codopant": "Gd", "share": 75}, "added_cations_1e14_per_cm2": {"Gd": 5.44, "Ge": 1.81}, "method": "Learned potentials made this structure. NEP89 quenched the two films, and PET-MAD relaxed them, and then, with every mass set to 25 u, melted the middle of the stack at 5000 K, held it at 3200 K for 4.5 ps, cooled it to 1400 K in 9 ps and then to 100 K, and relaxed it. r²SCAN in VASP at 420 eV (PAW, Γ point, dipole correction) then relaxed it for up to 12 steps, towards 0.12 eV/Å. Atoms tagged 0 stayed where the potentials put them, and those tagged 2 moved as one body. A threshold shift is the vacuum step of a blank, which is the same stack with a layer of HfO₂, less this stack's. The learned potential is poor for open 4f shells, so it melted Y in place of Gd, and only the DFT relaxation tells the two apart. There Gd is trivalent, with its 4f electrons held in the core, so their levels are left out of the gap. Our DFT code has no PAW file of Eu, Gd or Yb with 4f in the core, so VASP calculated these cells. The undoped ones are our DFT code's.", "check_against_measurements": "This method missed its check: for six elements, differences between mean shifts were 0.32 V off, where 0.25 was allowed and predicting no change gives 0.44. That supports a large change's direction, and not its size. The other quantities are unchecked. Measured with Gd alone, in other stacks: about −0.35 V from a cap of unknown dose, though +0.11 V without the gate's silicon overlayer (Caraveo-Frescas et al., Applied Physics Letters, 2012). No measured shift was compared for Ge.", "limits": "There is no silicon channel, gate metal or fixed charge, and the layer was put at the interface by hand. The potentials have no explicit long-range electrostatics. PET-MAD's energies favour large dipoles more than r²SCAN's do, so it probably exaggerates differences between layers. The slab's free faces can set its gap. The melt's height is fixed by an assumed volume for each oxide, which the added thickness mostly repeats.", "note": "This is one small glass. Its step scatters from glass to glass by 0.6 to 1.2 V, depending on the layer, so only the mean of many is a prediction. A state's shares are of its weight inside VASP's PAW spheres, and another division would give other shares.", "zero_of_the_shifts": "The blank only adds HfO₂ to HfO₂, which should shift nothing, yet its vacuum step lies 0.26 ± 0.05 V from that of the stack with no layer, for an unknown cause. So the zero of these shifts is unsure by about that much, and those from the blank were mostly more negative than the measured ones.", "threshold_shift_of_all_cells_V": {"mean": -0.382, "standard_error": 0.074, "cells": 127, "mean_from_the_stack_with_no_layer": -0.122}, "r2SCAN": {"vacuum_step_hafnia_less_silica_eV": -1.735, "slab_gap_eV": 3.999, "highest_filled_state_shares": {"Si": 0.0, "O": 0.95, "Hf": 0.01, "Ge": 0.0, "Gd": 0.03}, "lowest_empty_state_shares": {"Si": 0.0, "O": 0.15, "Hf": 0.85, "Ge": 0.0, "Gd": 0.0}, "threshold_shift_V": -0.131, "largest_force_left_eV_per_angstrom": 0.082, "dopants": {"Gd": {"effective_coordination_number": 5.79, "oxygen_bond_angstrom": 2.347, "share_of_its_oxygens_on_Si": 0.39, "share_of_its_oxygens_on_Hf": 0.43}, "Ge": {"effective_coordination_number": 4.38, "oxygen_bond_angstrom": 1.799, "share_of_its_oxygens_on_Si": 0.12, "share_of_its_oxygens_on_Hf": 0.5}}, "Si_O_Si_bridges": 44, "oxygens_on_one_Si": 9, "O_O_bonds": 0}, "structure_from_the_learned_potentials": {"cell_angstrom": [10.5, 10.5, 29.0], "elements": "Si O O O O Si O Si O O O O O O O O Si O O O O Si Si O Si Si Si Si O O O O O O O O O Si O O O Si Si O O O Si O Si Si Si Si O O Si O O O O O O O Si Si O O Si Si O Si O O O O O O O Hf O O O O O O Hf Hf Hf Hf Hf Hf Hf O O Hf Hf Hf Hf Hf Hf Hf Hf Hf Hf O O O O O Hf O O O Hf O O Hf O O O O O O O O O O O O O Hf O O Hf O O O O O Hf O O O O O O O Ge O O O O Gd Gd O O Gd Gd O O O O Gd Gd O Ge", "tags": "000001100110010111111111100010001000000110111110011101001001010011111110221112121112121112222121111112212212211121221112221222122211222211122112111111111111111111111", "positions_angstrom": [[9.438, 1.567, 7.222], [3.667, 6.087, 7.381], [10.252, 8.343, 5.602], [7.912, 2.169, 7.375], [0.241, 3.894, 8.503], [0.836, 7.13, 11.278], [7.179, 1.866, 14.113], [0.986, 3.529, 7.13], [6.335, 0.138, 7.136], [6.942, 5.768, 11.383], [4.443, 1.909, 11.127], [3.45, 8.221, 8.905], [4.907, 9.695, 5.245], [2.686, 1.64, 13.01], [9.073, 8.654, 8.101], [8.414, 1.456, 16.613], [8.82, 5.224, 14.341], [6.612, 0.651, 11.544], [0.812, 5.69, 10.483], [3.641, 9.923, 11.755], [2.379, 7.66, 11.23], [6.268, 7.001, 10.589], [6.913, 0.538, 13.179], [8.14, 4.439, 15.61], [10.178, 4.981, 9.561], [6.342, 1.71, 7.492], [2.511, 9.424, 8.315], [1.383, 8.343, 5.805], [0.348, 7.062, 12.814], [2.467, 2.821, 7.252], [5.47, 8.047, 7.185], [5.261, 2.635, 6.676], [1.448, 2.244, 10.653], [9.355, 0.16, 6.441], [1.267, 4.969, 6.456], [10.402, 2.577, 6.366], [9.43, 6.233, 8.842], [3.481, 10.419, 5.656], [10.253, 1.352, 8.616], [1.817, 10.389, 9.382], [5.459, 6.481, 9.277], [2.72, 5.62, 6.135], [3.986, 0.897, 12.315], [9.036, 4.244, 10.443], [6.05, 1.828, 9.092], [5.15, 7.781, 11.479], [1.55, 2.651, 12.263], [7.583, 8.795, 5.856], [6.082, 9.27, 6.321], [6.015, 1.909, 10.697], [3.673, 8.316, 11.987], [9.056, 7.709, 9.394], [2.229, 6.995, 5.371], [10.444, 0.249, 11.12], [9.071, 9.065, 6.512], [2.196, 9.582, 5.086], [0.162, 2.103, 12.958], [1.453, 8.596, 7.411], [3.56, 4.339, 5.468], [7.587, 7.873, 10.124], [3.37, 10.364, 7.297], [10.22, 8.066, 10.485], [4.518, 7.212, 8.194], [3.714, 2.834, 6.155], [8.626, 0.226, 12.884], [10.295, 5.478, 14.976], [10.182, 0.58, 12.701], [7.828, 4.413, 11.505], [1.85, 4.15, 12.629], [0.716, 0.973, 9.898], [6.795, 3.213, 11.249], [3.457, 1.497, 5.225], [0.258, 9.771, 21.887], [3.762, 1.997, 22.095], [10.422, 0.959, 18.873], [0.211, 3.447, 18.204], [5.536, 3.328, 20.242], [7.261, 0.524, 23.476], [5.42, 5.835, 19.781], [7.257, 9.77, 21.889], [2.115, 5.817, 19.668], [0.777, 8.896, 17.967], [1.987, 3.338, 20.231], [5.509, 6.931, 23.907], [3.7, 9.607, 19.833], [3.76, 0.523, 23.475], [7.169, 9.748, 19.811], [5.572, 7.288, 18.235], [1.94, 7.226, 18.129], [2.009, 8.362, 22.372], [9.01, 3.115, 22.391], [9.008, 4.489, 23.861], [2.011, 1.674, 23.911], [7.3, 4.878, 19.696], [5.51, 8.361, 22.371], [0.379, 9.738, 19.745], [1.766, 2.089, 18.48], [8.989, 2.26, 18.39], [7.094, 2.79, 15.808], [3.751, 4.568, 19.715], [5.645, 2.05, 18.625], [7.259, 5.781, 23.486], [3.759, 5.782, 23.486], [7.202, 6.116, 17.946], [9.009, 6.93, 23.907], [5.508, 9.736, 23.838], [9.032, 8.98, 20.169], [2.007, 4.489, 23.86], [5.51, 3.113, 22.392], [5.036, 0.854, 13.549], [1.908, 1.207, 16.684], [2.257, 0.471, 19.602], [0.259, 5.78, 23.485], [7.029, 8.793, 18.069], [3.757, 4.521, 21.906], [0.26, 0.524, 23.475], [7.179, 3.406, 18.089], [5.677, 1.202, 16.708], [5.198, 0.398, 19.586], [0.258, 4.522, 21.905], [5.509, 4.489, 23.86], [7.26, 4.523, 21.905], [1.941, 8.455, 20.257], [0.26, 1.999, 22.096], [9.012, 9.734, 23.84], [2.008, 6.93, 23.905], [3.921, 5.648, 17.707], [3.76, 7.245, 22.09], [0.258, 7.244, 22.088], [9.01, 8.36, 22.372], [5.55, 8.458, 20.216], [8.951, 3.359, 20.183], [2.011, 3.113, 22.392], [9.01, 1.673, 23.913], [7.259, 7.244, 22.089], [7.261, 1.999, 22.097], [0.219, 6.177, 17.979], [2.598, 3.87, 15.593], [0.184, 4.88, 19.707], [5.512, 1.674, 23.914], [2.01, 9.736, 23.84], [3.743, 2.9, 18.343], [8.98, 5.878, 19.976], [3.755, 9.77, 21.887], [8.542, 4.434, 12.961], [5.348, 8.076, 16.225], [3.809, 8.052, 15.296], [0.351, 10.016, 13.749], [5.208, 3.585, 15.842], [8.142, 6.69, 14.419], [7.544, 1.069, 19.2], [1.783, 5.656, 14.134], [7.052, 9.887, 16.161], [3.308, 9.819, 15.413], [9.171, 8.793, 15.83], [1.109, 9.756, 15.879], [3.718, 1.613, 15.408], [6.883, 9.601, 14.01], [3.973, 6.114, 14.977], [3.722, 8.311, 18.326], [2.145, 7.567, 16.051], [9.015, 8.524, 13.653], [8.972, 6.704, 16.741], [3.41, 7.915, 13.528], [3.973, 4.797, 16.119]]}, "structure_after_r2SCAN": {"cell_angstrom": [10.5, 10.5, 29.0], "elements": "Si O O O O Si O Si O O O O O O O O Si O O O O Si Si O Si Si Si Si O O O O O O O O O Si O O O Si Si O O O Si O Si Si Si Si O O Si O O O O O O O Si Si O O Si Si O Si O O O O O O O Hf O O O O O O Hf Hf Hf Hf Hf Hf Hf O O Hf Hf Hf Hf Hf Hf Hf Hf Hf Hf O O O O O Hf O O O Hf O O Hf O O O O O O O O O O O O O Hf O O Hf O O O O O Hf O O O O O O O Ge O O O O Gd Gd O O Gd Gd O O O O Gd Gd O Ge", "tags": "000001100110010111111111100010001000000110111110011101001001010011111110221112121112121112222121111112212212211121221112221222122211222211122112111111111111111111111", "positions_angstrom": [[9.438, 1.567, 7.222], [3.667, 6.087, 7.381], [10.252, 8.343, 5.602], [7.912, 2.169, 7.375], [0.241, 3.894, 8.503], [0.779, 7.0, 11.277], [7.084, 1.614, 13.94], [0.986, 3.529, 7.13], [6.335, 0.138, 7.136], [6.899, 5.682, 11.368], [4.362, 1.758, 11.084], [3.45, 8.221, 8.905], [4.907, 9.695, 5.245], [2.598, 1.418, 12.969], [9.073, 8.654, 8.101], [8.296, 1.072, 16.412], [8.634, 4.999, 14.372], [6.54, 0.488, 11.416], [0.724, 5.562, 10.515], [3.52, 9.75, 11.643], [2.322, 7.483, 11.177], [6.246, 6.921, 10.57], [6.805, 0.272, 13.046], [8.007, 4.063, 15.535], [10.098, 4.928, 9.547], [6.342, 1.71, 7.492], [2.511, 9.424, 8.315], [1.383, 8.343, 5.805], [0.276, 6.881, 12.806], [2.467, 2.821, 7.252], [5.47, 8.047, 7.185], [5.261, 2.635, 6.676], [1.369, 2.124, 10.672], [9.355, 0.16, 6.441], [1.267, 4.969, 6.456], [10.402, 2.577, 6.366], [9.43, 6.233, 8.842], [3.481, 10.419, 5.656], [10.253, 1.352, 8.616], [1.793, 10.347, 9.386], [5.464, 6.436, 9.238], [2.72, 5.62, 6.135], [3.888, 0.704, 12.223], [8.916, 4.169, 10.36], [6.003, 1.812, 9.071], [5.107, 7.669, 11.451], [1.43, 2.437, 12.286], [7.583, 8.795, 5.856], [6.082, 9.27, 6.321], [5.939, 1.805, 10.668], [3.608, 8.153, 11.926], [9.034, 7.697, 9.393], [2.229, 6.995, 5.371], [10.307, 0.128, 11.018], [9.071, 9.065, 6.512], [2.196, 9.582, 5.086], [0.051, 1.841, 12.957], [1.453, 8.596, 7.411], [3.56, 4.339, 5.468], [7.564, 7.813, 10.133], [3.37, 10.364, 7.297], [10.165, 7.984, 10.542], [4.518, 7.212, 8.194], [3.714, 2.834, 6.155], [8.513, -0.06, 12.787], [10.095, 5.34, 15.007], [10.06, 0.33, 12.617], [7.747, 4.297, 11.474], [1.718, 3.934, 12.632], [0.658, 0.889, 9.883], [6.697, 3.103, 11.262], [3.457, 1.497, 5.225], [0.084, 9.241, 21.655], [3.589, 1.467, 21.863], [10.249, 0.457, 18.695], [0.04, 2.943, 18.029], [5.358, 2.798, 20.043], [7.087, -0.006, 23.244], [5.248, 5.312, 19.632], [7.083, 9.24, 21.657], [1.979, 5.291, 19.495], [0.456, 8.308, 17.796], [1.824, 2.818, 20.031], [5.335, 6.401, 23.675], [3.539, 9.102, 19.618], [3.587, -0.007, 23.242], [7.018, 9.217, 19.588], [5.423, 6.784, 18.076], [1.776, 6.74, 18.005], [1.836, 7.832, 22.139], [8.836, 2.585, 22.159], [8.834, 3.959, 23.628], [1.837, 1.144, 23.679], [7.119, 4.358, 19.493], [5.336, 7.831, 22.139], [0.199, 9.232, 19.533], [1.586, 1.6, 18.31], [8.834, 1.766, 18.201], [6.964, 2.433, 15.664], [3.603, 4.063, 19.5], [5.494, 1.539, 18.434], [7.085, 5.251, 23.254], [3.585, 5.252, 23.253], [6.982, 5.582, 17.788], [8.835, 6.4, 23.674], [5.334, 9.206, 23.606], [8.868, 8.456, 19.982], [1.834, 3.959, 23.628], [5.337, 2.583, 22.16], [4.943, 0.571, 13.44], [1.662, 0.851, 16.493], [2.086, -0.083, 19.326], [0.085, 5.25, 23.252], [7.03, 8.197, 17.883], [3.584, 3.991, 21.674], [0.086, -0.006, 23.242], [7.016, 2.904, 17.935], [5.564, 0.846, 16.514], [5.05, -0.165, 19.293], [0.085, 3.992, 21.673], [5.335, 3.959, 23.628], [7.086, 3.993, 21.673], [1.762, 7.937, 20.027], [0.086, 1.47, 21.864], [8.838, 9.204, 23.607], [1.834, 6.4, 23.673], [3.799, 5.205, 17.558], [3.586, 6.715, 21.858], [0.085, 6.714, 21.856], [8.836, 7.83, 22.14], [5.406, 7.94, 19.993], [8.774, 2.84, 19.996], [1.838, 2.583, 22.159], [8.837, 1.143, 23.681], [7.085, 6.714, 21.856], [7.088, 1.469, 21.865], [0.115, 5.648, 17.84], [2.445, 3.545, 15.488], [0.032, 4.368, 19.496], [5.339, 1.144, 23.682], [1.837, 9.206, 23.608], [3.586, 2.376, 18.139], [8.811, 5.356, 19.708], [3.581, 9.24, 21.654], [8.482, 4.306, 12.916], [5.227, 7.71, 16.147], [3.691, 7.734, 15.222], [0.248, 9.72, 13.596], [5.093, 3.24, 15.662], [7.894, 6.434, 14.482], [7.389, 0.519, 18.941], [1.596, 5.428, 14.133], [6.92, 9.502, 16.012], [3.197, 9.486, 15.426], [9.063, 8.554, 15.669], [0.921, 9.383, 15.737], [3.552, 1.305, 15.302], [6.744, 9.308, 13.839], [3.873, 5.811, 14.835], [3.558, 7.793, 18.167], [2.017, 7.192, 15.946], [8.878, 8.195, 13.497], [8.82, 6.531, 16.814], [3.35, 7.734, 13.456], [3.862, 4.45, 15.923]]}, "run_times": ["melt and quench of 2 cells with the learned potential PET-MAD, 64 runs (165 atoms): 3,140 to 6,475 s each on 4 vCPUs (AMD EPYC, Intel Xeon).", "r²SCAN relaxation in VASP, 128 runs (165 atoms): 1,196 to 7,557 s each on 16 vCPUs (AMD EPYC, Intel Xeon).", "HSE06 single point in VASP, 4 runs (165 atoms): 1,632 to 2,377 s each on 16 vCPUs (AMD EPYC)."]}